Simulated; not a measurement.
{"material": "amorphous SiO₂/largely crystalline HfO₂ with an oxide layer of 75% Li and 25% W", "family": "dipole layers between amorphous silica and largely crystalline hafnia", "design": {"dopant": "Li", "codopant": "W", "share": 25}, "added_cations_1e14_per_cm2": {"Li": 5.44, "W": 1.81}, "method": "Learned potentials made this structure. NEP89 quenched the two films, and PET-MAD relaxed them, and then, with every mass set to 25 u, melted the middle of the stack at 5000 K, held it at 3200 K for 4.5 ps, cooled it to 1400 K in 9 ps and then to 100 K, and relaxed it. r²SCAN at 500 eV (PAW, Γ point, dipole correction) then relaxed it for up to 12 steps, towards 0.12 eV/Å. Atoms tagged 0 stayed where the potentials put them, and those tagged 2 moved as one body. The undoped stacks' and crystalline oxides' values were calculated beforehand in the DFT code, with the same PAW files. A threshold shift is the vacuum step of a blank, which is the same stack with a layer of HfO₂, less this stack's.", "check_against_measurements": "This method missed its check: for six elements, differences between mean shifts were 0.32 V off, where 0.25 was allowed and predicting no change gives 0.44. That supports a large change's direction, and not its size. The other quantities are unchecked. No measured shift was compared for Li. No measured shift was compared for W.", "limits": "There is no silicon channel, gate metal or fixed charge, and the layer was put at the interface by hand. The potentials have no explicit long-range electrostatics. PET-MAD's energies favour large dipoles more than r²SCAN's do, so it probably exaggerates differences between layers. The slab's free faces can set its gap. The melt's height is fixed by an assumed volume for each oxide, which the added thickness mostly repeats.", "note": "This is one small glass. Its step scatters from glass to glass by 0.6 to 1.2 V, depending on the layer, so only the mean of many is a prediction. A state's shares are as the DFT code divides it among the atoms, and another division would give other shares.", "zero_of_the_shifts": "The blank only adds HfO₂ to HfO₂, which should shift nothing, yet its vacuum step lies 0.26 ± 0.05 V from that of the stack with no layer, for an unknown cause. So the zero of these shifts is unsure by about that much, and those from the blank were mostly more negative than the measured ones.", "threshold_shift_of_all_cells_V": {"mean": -0.741, "standard_error": 0.079, "cells": 127, "mean_from_the_stack_with_no_layer": -0.474}, "r2SCAN": {"vacuum_step_hafnia_less_silica_eV": -0.091, "slab_gap_eV": 3.379, "highest_filled_state_shares": {"O": 0.95, "Si": 0.0, "Hf": 0.05, "W": 0.0, "Li": 0.0}, "lowest_empty_state_shares": {"O": 0.38, "Si": 0.03, "Hf": 0.02, "W": 0.57, "Li": 0.0}, "threshold_shift_V": -1.77, "largest_force_left_eV_per_angstrom": 0.104, "dopants": {"Li": {"effective_coordination_number": 3.04, "oxygen_bond_angstrom": 1.974, "share_of_its_oxygens_on_Si": 0.53, "share_of_its_oxygens_on_Hf": 0.58}, "W": {"effective_coordination_number": 4.49, "oxygen_bond_angstrom": 1.835, "share_of_its_oxygens_on_Si": 0.2, "share_of_its_oxygens_on_Hf": 0.7}}, "Si_O_Si_bridges": 43, "oxygens_on_one_Si": 10, "O_O_bonds": 0}, "structure_from_the_learned_potentials": {"cell_angstrom": [10.5, 10.5, 28.0], "elements": "O O O O Si O Si O O O O O Si O O Si Si Si O Si Si O O O Si O Si O O Si O O O Si O O O O O Si Si O O Si O O O O O Si Si O O O O O O Si Si O Si O O O Si Si O O Si O O Si O Hf Hf O O O O O O O O O O O O Hf O O Hf Hf O O O Hf Hf O O Hf O Hf Hf O Hf Hf Hf Hf O O Hf O Hf O O O O O O O O O O Hf O O O O Hf Hf Hf Hf O O O O Hf O Hf O O Hf O O W O Li O Li O O W Li Li O Li Li O O O O", "tags": "01001111001000010100011011110001001000001110110010001011111100011010110121211222221112211222122211121112112111222212111121112122211212222221211111111111111111111", "positions_angstrom": [[7.958, 3.794, 7.715], [6.246, 8.789, 10.126], [5.118, 6.359, 5.415], [9.864, 5.05, 6.164], [3.024, 9.461, 9.765], [0.302, 3.095, 9.501], [2.744, 4.468, 11.301], [6.283, 0.511, 14.97], [9.252, 0.925, 7.867], [0.346, 1.408, 5.734], [6.389, 2.044, 12.064], [6.62, 9.999, 7.729], [1.799, 3.466, 8.678], [5.679, 4.941, 7.504], [5.818, 0.955, 5.556], [4.54, 5.321, 15.378], [1.825, 1.175, 6.411], [5.294, 8.674, 11.462], [1.164, 7.209, 6.622], [4.845, 2.131, 6.107], [5.746, 4.946, 5.871], [6.334, 3.586, 9.798], [8.606, 3.483, 11.195], [1.703, 10.051, 6.417], [0.875, 0.267, 11.423], [5.838, 7.282, 12.125], [5.249, 5.782, 12.398], [6.515, 4.755, 12.125], [5.318, 7.782, 7.745], [0.31, 5.913, 7.196], [3.46, 8.271, 6.07], [2.781, 3.443, 12.52], [8.858, 8.914, 8.896], [5.643, 9.071, 8.678], [9.809, 7.023, 10.674], [2.117, 8.838, 8.495], [7.311, 4.863, 5.406], [4.976, 3.59, 5.355], [1.847, 2.175, 7.699], [2.095, 8.552, 6.897], [8.922, 7.312, 9.345], [0.786, 10.14, 12.934], [8.695, 1.223, 10.144], [9.296, 1.217, 6.237], [1.086, 7.759, 12.336], [2.906, 3.751, 9.796], [4.357, 10.012, 8.996], [9.771, 6.56, 8.222], [7.562, 6.552, 9.618], [6.4, 3.652, 8.188], [5.002, 7.804, 6.145], [8.697, 2.614, 5.661], [9.927, 6.102, 16.628], [8.28, 0.032, 5.688], [0.046, 10.091, 10.189], [9.124, 8.695, 13.547], [1.378, 5.358, 11.274], [9.279, 10.471, 9.223], [9.75, 2.447, 10.562], [4.659, 5.911, 13.875], [6.719, 10.214, 6.092], [3.318, 1.574, 5.833], [5.481, 2.404, 7.617], [0.283, 1.766, 11.645], [0.262, 8.658, 13.435], [8.514, 4.124, 6.219], [2.355, 0.107, 10.703], [6.064, 8.851, 5.467], [6.957, 3.372, 11.31], [9.768, 5.974, 12.948], [1.253, 4.799, 7.929], [0.305, 6.453, 11.812], [6.495, 2.451, 20.821], [9.163, 9.627, 18.446], [7.96, 2.449, 22.214], [7.987, 4.083, 18.947], [10.456, 4.25, 18.972], [1.242, 5.952, 20.825], [1.243, 9.456, 20.821], [1.245, 2.455, 20.831], [9.218, 9.465, 20.624], [4.006, 7.705, 22.58], [5.456, 2.339, 17.174], [5.021, 2.784, 14.167], [7.372, 7.42, 15.225], [6.812, 4.197, 22.643], [3.969, 9.466, 20.625], [1.305, 0.671, 17.29], [8.975, 1.58, 14.424], [4.005, 4.203, 22.591], [5.382, 7.7, 21.115], [7.965, 5.948, 22.213], [7.462, 9.109, 17.516], [1.568, 7.704, 22.633], [9.221, 2.452, 20.632], [5.376, 0.702, 21.113], [6.236, 7.616, 16.927], [5.004, 9.364, 16.915], [10.116, 10.005, 16.742], [0.126, 0.705, 21.116], [5.153, 0.539, 18.956], [6.273, 0.442, 17.318], [3.611, 9.296, 18.458], [6.818, 7.7, 22.639], [3.642, 6.004, 18.579], [2.841, 2.709, 14.412], [7.965, 9.453, 22.21], [3.795, 2.472, 18.399], [10.471, 0.755, 18.986], [3.206, 4.416, 15.398], [2.715, 5.952, 22.21], [6.492, 9.451, 20.825], [2.713, 2.453, 22.219], [9.252, 4.204, 22.587], [2.75, 4.2, 18.257], [1.561, 0.702, 22.642], [0.814, 3.09, 14.603], [7.291, 6.136, 17.767], [2.25, 9.498, 16.978], [7.932, 0.902, 18.42], [9.252, 0.701, 22.588], [9.939, 7.755, 18.904], [5.167, 4.25, 18.944], [6.601, 4.068, 17.494], [6.809, 0.702, 22.639], [4.374, 6.457, 16.586], [4.003, 0.705, 22.587], [1.564, 4.206, 22.645], [0.13, 7.704, 21.111], [9.242, 2.549, 18.528], [9.237, 6.658, 14.844], [0.129, 4.201, 21.119], [5.121, 7.617, 18.897], [9.219, 5.954, 20.627], [9.257, 7.706, 22.581], [3.972, 5.949, 20.627], [2.714, 9.456, 22.209], [3.97, 2.457, 20.633], [5.377, 4.198, 21.118], [0.068, 2.439, 16.895], [6.493, 5.948, 20.828], [9.219, 5.842, 18.492], [2.501, 7.553, 18.664], [8.862, 4.501, 14.7], [5.423, 1.166, 13.542], [3.655, 0.817, 13.662], [0.981, 8.088, 16.712], [5.627, 9.857, 12.504], [9.239, 10.223, 15.003], [0.497, 7.898, 14.863], [2.695, 1.999, 16.46], [9.573, 2.951, 15.26], [7.213, 8.642, 13.69], [8.176, 5.912, 11.44], [3.764, 8.461, 10.872], [5.973, 6.296, 8.902], [1.656, 3.834, 16.807], [2.656, 0.784, 18.786], [8.196, 2.951, 16.699], [4.077, 5.431, 11.34], [5.979, 4.743, 15.744]]}, "structure_after_r2SCAN": {"cell_angstrom": [10.5, 10.5, 28.0], "elements": "O O O O Si O Si O O O O O Si O O Si Si Si O Si Si O O O Si O Si O O Si O O O Si O O O O O Si Si O O Si O O O O O Si Si O O O O O O Si Si O Si O O O Si Si O O Si O O Si O Hf Hf O O O O O O O O O O O O Hf O O Hf Hf O O O Hf Hf O O Hf O Hf Hf O Hf Hf Hf Hf O O Hf O Hf O O O O O O O O O O Hf O O O O Hf Hf Hf Hf O O O O Hf O Hf O O Hf O O W O Li O Li O O W Li Li O Li Li O O O O", "tags": "01001111001000010100011011110001001000001110110010001011111100011010110121211222221112211222122211121112112111222212111121112122211212222221211111111111111111111", "positions_angstrom": [[7.958, 3.794, 7.715], [6.296, 8.76, 10.08], [5.118, 6.359, 5.415], [9.864, 5.05, 6.164], [3.045, 9.423, 9.759], [0.363, 3.108, 9.532], [3.016, 4.552, 11.069], [6.398, 0.547, 14.769], [9.252, 0.925, 7.867], [0.346, 1.408, 5.734], [6.485, 2.05, 11.939], [6.62, 9.999, 7.729], [1.799, 3.466, 8.678], [5.679, 4.941, 7.504], [5.818, 0.955, 5.556], [4.592, 5.372, 15.111], [1.825, 1.175, 6.411], [5.333, 8.691, 11.408], [1.164, 7.209, 6.622], [4.845, 2.131, 6.107], [5.746, 4.946, 5.871], [6.378, 3.619, 9.784], [8.695, 3.508, 11.145], [1.703, 10.051, 6.417], [0.932, 0.235, 11.415], [5.978, 7.359, 12.101], [5.417, 5.826, 12.221], [6.682, 4.79, 12.082], [5.318, 7.782, 7.745], [0.31, 5.913, 7.196], [3.46, 8.271, 6.07], [3.01, 3.59, 12.321], [8.858, 8.914, 8.896], [5.643, 9.071, 8.678], [10.066, 7.14, 10.592], [2.117, 8.838, 8.495], [7.311, 4.863, 5.406], [4.976, 3.59, 5.355], [1.847, 2.175, 7.699], [2.095, 8.552, 6.897], [9.004, 7.334, 9.388], [0.882, 10.105, 12.926], [8.749, 1.221, 10.15], [9.296, 1.217, 6.237], [1.384, 7.769, 12.245], [3.05, 3.73, 9.624], [4.357, 10.012, 8.996], [9.771, 6.56, 8.222], [7.7, 6.52, 9.774], [6.4, 3.652, 8.188], [5.002, 7.804, 6.145], [8.697, 2.614, 5.661], [10.156, 5.682, 16.313], [8.28, 0.032, 5.688], [0.087, 10.084, 10.172], [9.357, 8.505, 13.344], [1.7, 5.505, 10.957], [9.308, 10.465, 9.224], [9.818, 2.426, 10.572], [4.62, 5.912, 13.59], [6.719, 10.214, 6.092], [3.318, 1.574, 5.833], [5.481, 2.404, 7.617], [0.356, 1.736, 11.63], [0.487, 8.561, 13.367], [8.514, 4.124, 6.219], [2.401, 0.07, 10.7], [6.064, 8.851, 5.467], [7.045, 3.398, 11.265], [10.136, 5.842, 12.73], [1.253, 4.799, 7.929], [0.616, 6.496, 11.63], [6.68, 2.395, 20.449], [9.35, 9.564, 18.053], [8.145, 2.393, 21.842], [8.134, 4.005, 18.574], [10.619, 4.167, 18.614], [1.427, 5.896, 20.452], [1.427, 9.4, 20.449], [1.43, 2.399, 20.459], [9.403, 9.409, 20.252], [4.191, 7.649, 22.208], [5.599, 2.303, 16.863], [5.126, 2.834, 14.007], [7.606, 7.228, 14.915], [6.997, 4.141, 22.271], [4.154, 9.41, 20.253], [1.483, 0.65, 16.931], [9.092, 1.473, 14.064], [4.189, 4.147, 22.219], [5.567, 7.644, 20.743], [8.15, 5.892, 21.841], [7.674, 9.062, 17.065], [1.752, 7.648, 22.261], [9.405, 2.396, 20.26], [5.561, 0.646, 20.741], [6.42, 7.559, 16.584], [5.206, 9.318, 16.575], [10.28, 10.018, 16.363], [0.311, 0.649, 20.744], [5.31, 0.475, 18.596], [6.457, 0.403, 16.978], [3.811, 9.301, 18.093], [7.002, 7.644, 22.267], [3.811, 5.989, 18.234], [2.912, 2.788, 14.229], [8.15, 9.397, 21.838], [3.927, 2.469, 18.053], [10.643, 0.695, 18.618], [3.276, 4.472, 15.208], [2.899, 5.896, 21.838], [6.677, 9.395, 20.453], [2.898, 2.397, 21.846], [9.437, 4.148, 22.215], [2.873, 4.203, 17.984], [1.746, 0.646, 22.27], [0.884, 3.024, 14.219], [7.472, 6.096, 17.449], [2.467, 9.51, 16.598], [8.092, 0.81, 18.123], [9.436, 0.645, 22.216], [10.109, 7.68, 18.47], [5.324, 4.23, 18.564], [6.747, 4.007, 17.12], [6.994, 0.646, 22.267], [4.475, 6.556, 16.252], [4.188, 0.649, 22.215], [1.749, 4.15, 22.273], [0.314, 7.648, 20.739], [9.363, 2.448, 18.168], [9.467, 6.455, 14.601], [0.313, 4.145, 20.747], [5.315, 7.573, 18.542], [9.404, 5.898, 20.255], [9.442, 7.65, 22.208], [4.157, 5.893, 20.255], [2.898, 9.4, 21.836], [4.154, 2.401, 20.261], [5.562, 4.142, 20.746], [0.188, 2.414, 16.545], [6.678, 5.892, 20.456], [9.348, 5.765, 18.167], [2.662, 7.538, 18.27], [8.911, 4.372, 14.3], [5.472, 1.209, 13.387], [3.698, 0.902, 13.494], [1.428, 7.955, 16.537], [5.607, 9.946, 12.342], [9.333, 10.157, 14.704], [0.699, 7.735, 14.752], [2.856, 1.971, 16.143], [9.674, 2.874, 14.912], [7.499, 8.294, 13.359], [8.568, 5.625, 11.369], [3.821, 8.396, 10.808], [6.044, 6.272, 9.09], [1.231, 4.166, 17.062], [2.812, 0.76, 18.447], [8.282, 2.806, 16.332], [4.391, 5.479, 11.0], [6.054, 4.826, 15.46]]}, "run_times": ["melt and quench of 2 cells with the learned potential PET-MAD, 64 runs (161 atoms): 2,930 to 5,419 s each on 4 vCPUs (AMD EPYC, Intel Xeon).", "r²SCAN relaxation, 127 runs (161 atoms): 95 to 744 s each on 16 vCPUs (AMD EPYC, Intel Xeon).", "HSE06 single point, 4 runs (161 atoms): 447 to 603 s each on 16 vCPUs (AMD EPYC, Intel Xeon)."]}